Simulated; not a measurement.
{"formula": "Ca2AgAu4Ga3", "space_group": "P-4m2", "property": "orbital make-up of the electronic states", "method": {"name": "r²SCAN, with Löwdin's projections of the states", "program": "our DFT code", "known_error": "In our tests on 61 crystals, our DFT code and VASP agreed within 0.05 eV on a centre and 1 point on a share nine times in ten, but another choice of orbitals often changes a share by 10 to 60% of itself, and typically moves a centre by 0.1 eV, or by 0.3 for an early metal's d and 0.7 for a metal's p."}, "notes": ["Our DFT code projects the states on free atoms' orbitals, made orthogonal by Löwdin's method, and our own script averages over energy, so counts and shares are approximate.", "A shell's centre is the mean energy of the middle 80% of its filled states, over all its element's atoms, and its marks are the means around their 10% and 90% points. Its count includes its share of the bonds, so a formally empty shell has one too.", "Energies are from the Fermi level, and states are counted down to −12 eV, or −17 for Ga 4s and Ga 4p. A shell may have gaps between its marks, so its centre is a mean and needn't be a level. Weight in a distant band can pull a mark far out, and the centre too.", "Densities of states are of both spins, and are converged to about 5%, except beside narrow peaks and in dips. Those at the Fermi level are averaged over about 0.1 eV, so beside a steep edge they take in its tail.", "The rest of the states lies in shells that aren't named, such as most elements' outer s, or in no orbital, as between the atoms. Most metals' empty p shells aren't projected on, so their neighbours' counts and shares take in part of that weight.", "The empty d shell of Ca is projected on for the shares, and not for the counts.", "The d shell of Ca is wide enough to take in part of the neighbours' states, so its weight at the Fermi level can be too high.", "These states are calculated without spin–orbit coupling, which would split Au 5d."], "values": {"filled_shells": {"Ag 4d": {"electrons_per_atom": 9.8, "centre_eV": -4.83, "lower_mark_eV": -6.0, "upper_mark_eV": -3.4}, "Au 5d": {"electrons_per_atom": 9.6, "centre_eV": -5.05, "lower_mark_eV": -6.3, "upper_mark_eV": -3.6}, "Ga 4s": {"electrons_per_atom": 1.5, "centre_eV": -6.49, "lower_mark_eV": -9.0, "upper_mark_eV": -1.5}, "Ga 4p": {"electrons_per_atom": 2.7, "centre_eV": -3.14, "lower_mark_eV": -6.4, "upper_mark_eV": -0.4}}, "states_at_the_fermi_level_per_eV_per_atom": 0.39, "mean_states_per_eV_per_atom_in_ranges_from_the_fermi_level": {"−1.5 to 0 eV": 0.38, "−0.3 to 0 eV": 0.38, "0 to 0.3 eV": 0.39, "0 to 1.5 eV": 0.4}, "shares_at_the_fermi_level_percent": {"Ga 4p": 47, "Ca 3d": 18, "Au 5d": 10, "Ga 4s": 5, "Ag 4d": 1, "the rest": 18}, "states_at_the_fermi_level_per_eV_per_atom_of_its_element": {"Ca 3d": 0.35, "Ag 4d": 0.054, "Au 5d": 0.1, "Ga 4s": 0.07, "Ga 4p": 0.62}}, "structure": {"cell": {"a": 4.306, "c": 11.146}, "sites": [["Ca", "2g", 0, 0.5, 0.2545], ["Ag", "1a", 0, 0, 0], ["Au", "1c", 0.5, 0.5, 0.5], ["Au", "1d", 0, 0, 0.5], ["Au", "2g", 0, 0.5, 0.8507], ["Ga", "1b", 0.5, 0.5, 0], ["Ga", "2g", 0, 0.5, 0.6281]], "relaxed_in": "r²SCAN", "starting_structure": "a calculated one from the Alexandria database"}, "ground_state": {"method": "r²SCAN", "program": "our DFT code", "energy_above_hull_meV_per_atom": 39, "magnetic_order": "none"}, "notes_on_the_results": {"notes": ["Within 1.5 eV of the Fermi level the density of states, per eV and atom and averaged over about 0.1 eV, is highest (0.47) at +0.50 eV. Within 1.5 eV of the Fermi level it is lowest (0.30) at the lower end of that range."]}, "run_times": {"this_property": ["Our DFT code, r²SCAN single point with density of states, 2 runs (10 atoms, 256 k-points, 1,350-point k-mesh for the density of states): 24 to 34 s each on 16 vCPUs (AMD EPYC).", "Of these, the runs added for the analysis of the shells (methods run: r²SCAN) used 9.1 vCPU-minutes.", "Of these, the runs added for the analysis of the Fermi level (methods run: r²SCAN) used 6.4 vCPU-minutes.", "A calculation may also rest on runs that weren't added for it."]}}